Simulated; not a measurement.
{"material": "amorphous Al₀.₆B₀.₄O₀.₃₃N₀.₇₈ on Si", "family": "amorphous insulators on silicon, germanium and other cubic channels", "design": {"channel": "Si", "host": "Al", "guest": "B", "share": 0.4, "nitrogen": 0.7}, "what": "one periodic stack of amorphous Al₀.₆B₀.₄O₀.₃₃N₀.₇₈ and Si(001), with two interfaces", "formula": "Al45B30N67O28Si88", "method": "A stack is periodic, with two abrupt interfaces on Si(001), and has no native oxide, interlayer, hydrogen or fixed charge. The insulator has just enough extra anions to take the electrons of the faces' cut bonds. The insulator was melted and quenched between the faces by the learned potential PET-MAD, with every mass set to 25 u, under restraints that keep the channel whole, its back bonds free of anions, the anions apart and the film unpolarised. Then r²SCAN relaxed it for up to about eight steps at one k-point, with the channel's inner planes held, and lined up the two sides by the potentials at their atoms. The insulator's edges are medians over 6 cells of the glass alone, which PET-MAD quenched and r²SCAN relaxed. They are from PBE0 with 1/ε∞ of exact exchange, in one snapshot of PET-MAD's zero-point and 300 K vibrations. The channel's edges are HSE06's at r²SCAN's lattice, with the valence edge raised as spin–orbit coupling raises r²SCAN's. The code is our DFT code, but for the channel's lattice and spin–orbit shift and the glass's ε∞, which are VASP's.", "check_against_measurements": {"summary": "This method failed its check, against internal photoemission from one group on 12 channels and photoemission from seven groups on silicon. Between channels, a change in the insulator's conduction edge over the channel's valence edge was 0.68 eV off (root mean square), where 0.5 was allowed and predicting no change gives 0.70. A change of insulator was 0.69 eV off for electrons, against 0.64, and 0.87 for holes, against 0.92. Without silica, both were about twice as far off as predicting no change. Against internal photoemission, the conduction edges of insulators other than silica lay 0.5 eV too low on silicon, on average, and 0.5 eV too high on germanium. Barriers for holes were 0.7 eV too high on average, and Al₂O₃'s and HfO₂'s on silicon 0.9 to 2.3 eV too high. Nine of the alloy channels weren't compared, SiGe among them. The channel's gap, which the barrier for electrons subtracts, is unchecked, as are the density, the permittivity and the bonds.", "properties": {}}, "caveats": ["The potential feels no long-range field, and it sets where the ions near the interface end up, and so the interface's dipole. Melting eight pairs again in r²SCAN moved their mean barriers by up to 0.7 eV, and the standard errors leave that out.", "A stack has a gap if r²SCAN gives it over 0.3 eV at its one k-point. The others are averaged in, and the mean is unsound if they are the majority.", "By our own rule, a cell is partly crystallised if its cations' strongest Bragg peak is over half a perfect crystal's. Glassy ones have 0.15 to 0.4 of it, and some lie between.", "The hybrid's gaps of these glasses can miss those of real films by about 2 eV either way. Silica's is 9.9 eV against a measured 8.9 (Afanas'ev and Stesmans, 2000)."], "why_null": "On silicon, melts by this potential put the conduction edges of Al₂O₃, AlN and ZrO₂ 0.9 to 1.7 eV below those from internal photoemission, so such melts' barriers are left null where the cations are mostly Al or mostly Zr.", "against_photoemission": "This very pair wasn't compared. In the check's AlN on Si, the insulator's conduction edge over the channel's valence edge is 1.70 eV below one group's measured value, and the barrier for holes is 0.53 eV below what follows from that group's gap of the insulator. Nitrogen moves the valence edge, and this design may miss by another amount.", "this_stack": {"electron_barrier_ev": null, "hole_barrier_ev": null, "r2scan_gap_at_one_k_point_ev": 0.481}, "mean_of_all_stacks": {"electron_barrier_ev": null, "hole_barrier_ev": null, "percent_with_a_gap": 70.0}, "partly_crystallised": false, "strongest_bragg_peak_of_the_cations": 0.247, "mean_atom_of_the_channel_faces": {"bonds_to_insulator_anions": 1.938, "bonds_to_insulator_cations": 0.438, "bonds_along_the_face": 0.0, "share_with_under_four_bonds": 0.062}, "largest_force_left_ev_angstrom": 0.112, "quench_ps": 14.1, "structure_from_learned_potential": {"lattice_angstrom": [[10.88, 0.0, 0.0], [0.0, 10.88, 0.0], [0.0, 0.0, 32.165]], "sites_fractional": [["Si", 0.9888, 0.0071, 0.4198], ["Si", 0.2654, 0.2834, 0.416], ["Si", 0.9615, 0.4991, 0.4263], ["Si", 0.285, 0.7631, 0.4217], ["Si", 0.465, 0.0072, 0.4282], ["Si", 0.7575, 0.2769, 0.423], ["Si", 0.4713, 0.4853, 0.41], ["Si", 0.7788, 0.7979, 0.4313], ["Si", 0.1122, 0.3924, 0.3818], ["Si", 0.3679, 0.13, 0.3791], ["Si", 0.1276, 0.8754, 0.3844], ["Si", 0.3769, 0.6357, 0.3733], ["Si", 0.6244, 0.3775, 0.3777], ["Si", 0.8711, 0.139, 0.3792], ["Si", 0.6269, 0.8978, 0.3884], ["Si", 0.8665, 0.644, 0.3837], ["Si", 0.0023, 0.2568, 0.3381], ["Si", 0.2473, 0.9975, 0.3388], ["Si", 0.0027, 0.7521, 0.3402], ["Si", 0.2465, 0.5013, 0.3372], ["Si", 0.499, 0.2489, 0.3374], ["Si", 0.7498, 0.0048, 0.3395], ["Si", 0.514, 0.765, 0.3394], ["Si", 0.7528, 0.5087, 0.3391], ["Si", 0.125, 0.125, 0.296], ["Si", 0.375, 0.375, 0.296], ["Si", 0.125, 0.625, 0.296], ["Si", 0.375, 0.875, 0.296], ["Si", 0.625, 0.125, 0.296], ["Si", 0.875, 0.375, 0.296], ["Si", 0.625, 0.625, 0.296], ["Si", 0.875, 0.875, 0.296], ["Si", 0.0, 0.0, 0.2537], ["Si", 0.25, 0.25, 0.2537], ["Si", 0.0, 0.5, 0.2537], ["Si", 0.25, 0.75, 0.2537], ["Si", 0.5, 0.0, 0.2537], ["Si", 0.75, 0.25, 0.2537], ["Si", 0.5, 0.5, 0.2537], ["Si", 0.75, 0.75, 0.2537], ["Si", 0.125, 0.375, 0.2114], ["Si", 0.375, 0.125, 0.2114], ["Si", 0.125, 0.875, 0.2114], ["Si", 0.375, 0.625, 0.2114], ["Si", 0.625, 0.375, 0.2114], ["Si", 0.875, 0.125, 0.2114], ["Si", 0.625, 0.875, 0.2114], ["Si", 0.875, 0.625, 0.2114], ["Si", 0.0, 0.25, 0.1691], ["Si", 0.25, 0.0, 0.1691], ["Si", 0.0, 0.75, 0.1691], ["Si", 0.25, 0.5, 0.1691], ["Si", 0.5, 0.25, 0.1691], ["Si", 0.75, 0.0, 0.1691], ["Si", 0.5, 0.75, 0.1691], ["Si", 0.75, 0.5, 0.1691], ["Si", 0.125, 0.125, 0.1268], ["Si", 0.375, 0.375, 0.1268], ["Si", 0.125, 0.625, 0.1268], ["Si", 0.375, 0.875, 0.1268], ["Si", 0.625, 0.125, 0.1268], ["Si", 0.875, 0.375, 0.1268], ["Si", 0.625, 0.625, 0.1268], ["Si", 0.875, 0.875, 0.1268], ["Si", 0.0035, 0.9969, 0.0841], ["Si", 0.2529, 0.2503, 0.0824], ["Si", 0.0132, 0.4854, 0.0843], ["Si", 0.2538, 0.7496, 0.0841], ["Si", 0.5019, 0.9926, 0.0826], ["Si", 0.7589, 0.2421, 0.0855], ["Si", 0.4976, 0.4997, 0.0857], ["Si", 0.7548, 0.7469, 0.085], ["Si", 0.1334, 0.3674, 0.0343], ["Si", 0.3798, 0.1256, 0.0403], ["Si", 0.1275, 0.8719, 0.0412], ["Si", 0.3811, 0.6278, 0.0416], ["Si", 0.6251, 0.3669, 0.0489], ["Si", 0.8869, 0.1226, 0.0406], ["Si", 0.6308, 0.8632, 0.0404], ["Si", 0.8893, 0.617, 0.0473], ["Si", 0.0263, 0.2126, 0.9903], ["Si", 0.2329, 0.018, 0.9999], ["Si", 0.011, 0.7275, 0.0009], ["Si", 0.2439, 0.5277, 0.9965], ["Si", 0.5301, 0.234, 0.0005], ["Si", 0.7408, 0.0133, 0.0018], ["Si", 0.5381, 0.7057, 0.9958], ["Si", 0.752, 0.495, 0.0114], ["Al", 0.9156, 0.7702, 0.7983], ["Al", 0.6751, 0.3855, 0.8758], ["N", 0.9506, 0.3257, 0.6884], ["Al", 0.8731, 0.8798, 0.7052], ["Al", 0.8886, 0.0082, 0.6232], ["Al", 0.4983, 0.9711, 0.5254], ["B", 0.218, 0.5668, 0.7246], ["Al", 0.3177, 0.1064, 0.7005], ["O", 0.4427, 0.8668, 0.7357], ["Al", 0.2713, 0.2581, 0.6259], ["B", 0.5021, 0.1955, 0.7521], ["Al", 0.694, 0.7932, 0.6326], ["B", 0.4509, 0.2963, 0.8584], ["O", 0.3172, 0.259, 0.6795], ["O", 0.3275, 0.4855, 0.9581], ["O", 0.2848, 0.7762, 0.6577], ["B", 0.8287, 0.8195, 0.9429], ["N", 0.5081, 0.8193, 0.5047], ["Al", 0.4322, 0.556, 0.8409], ["O", 0.4595, 0.3171, 0.7463], ["N", 0.5475, 0.7524, 0.6707], ["N", 0.0567, 0.1385, 0.7922], ["Al", 0.4786, 0.7504, 0.5565], ["Al", 0.598, 0.6852, 0.9087], ["Al", 0.1496, 0.9832, 0.9252], ["N", 0.0724, 0.7559, 0.6196], ["B", 0.2529, 0.1859, 0.8802], ["N", 0.1618, 0.6675, 0.7557], ["B", 0.0326, 0.2605, 0.7917], ["Al", 0.5954, 0.1615, 0.5013], ["N", 0.9576, 0.2052, 0.8766], ["O", 0.7296, 0.9511, 0.6184], ["Al", 0.0407, 0.0937, 0.8476], ["B", 0.832, 0.322, 0.9412], ["O", 0.8657, 0.8066, 0.5513], ["B", 0.4036, 0.7691, 0.8553], ["Al", 0.6298, 0.8228, 0.821], ["Al", 0.0708, 0.6623, 0.9249], ["B", 0.8294, 0.1773, 0.8786], ["O", 0.4066, 0.0058, 0.6672], ["N", 0.9636, 0.2877, 0.9473], ["N", 0.4727, 0.2427, 0.5329], ["B", 0.0403, 0.398, 0.7013], ["N", 0.1156, 0.2667, 0.608], ["N", 0.3798, 0.183, 0.8671], ["N", 0.5328, 0.1611, 0.6039], ["Al", 0.8961, 0.6846, 0.5085], ["N", 0.3604, 0.8957, 0.8723], ["B", 0.474, 0.2514, 0.5772], ["B", 0.4194, 0.8002, 0.4733], ["Al", 0.338, 0.1832, 0.5041], ["B", 0.8396, 0.9624, 0.8447], ["O", 0.0182, 0.9892, 0.5852], ["N", 0.117, 0.0903, 0.9705], ["B", 0.1603, 0.4161, 0.896], ["Al", 0.6025, 0.3575, 0.7835], ["N", 0.1366, 0.4768, 0.5708], ["N", 0.3698, 0.3953, 0.4359], ["N", 0.2447, 0.9319, 0.8036], ["Al", 0.304, 0.4973, 0.571], ["B", 0.6708, 0.5043, 0.9505], ["Al", 0.7921, 0.3502, 0.7136], ["O", 0.7243, 0.9059, 0.7193], ["O", 0.274, 0.0983, 0.6097], ["Al", 0.1126, 0.9957, 0.7671], ["Al", 0.7149, 0.8439, 0.5295], ["O", 0.058, 0.7132, 0.5289], ["N", 0.5718, 0.9969, 0.9144], ["B", 0.9317, 0.3208, 0.5554], ["O", 0.1311, 0.6369, 0.9787], ["O", 0.1901, 0.1309, 0.5304], ["N", 0.6464, 0.5894, 0.985], ["B", 0.072, 0.3827, 0.5914], ["Al", 0.8484, 0.4603, 0.8021], ["Al", 0.2058, 0.7519, 0.8058], ["Al", 0.0178, 0.8174, 0.5707], ["N", 0.9379, 0.7475, 0.9535], ["B", 0.0633, 0.0313, 0.6915], ["N", 0.7273, 0.7945, 0.9144], ["Al", 0.0833, 0.1975, 0.493], ["N", 0.4998, 0.2774, 0.9503], ["Al", 0.8674, 0.2968, 0.6364], ["Al", 0.4072, 0.8514, 0.6821], ["Al", 0.0536, 0.5277, 0.7703], ["N", 0.4561, 0.0745, 0.4781], ["N", 0.117, 0.4783, 0.7189], ["B", 0.9796, 0.748, 0.6534], ["N", 0.3889, 0.3519, 0.5959], ["O", 0.4362, 0.9164, 0.5755], ["N", 0.949, 0.2834, 0.5165], ["O", 0.7992, 0.5391, 0.5296], ["B", 0.3284, 0.6107, 0.5022], ["Al", 0.4127, 0.9654, 0.7786], ["N", 0.0066, 0.3798, 0.793], ["N", 0.9659, 0.95, 0.8618], ["Al", 0.4283, 0.8918, 0.9302], ["O", 0.4033, 0.1069, 0.7478], ["N", 0.8525, 0.771, 0.6577], ["Al", 0.604, 0.8073, 0.7256], ["O", 0.0545, 0.7613, 0.8333], ["N", 0.7481, 0.4137, 0.761], ["B", 0.2827, 0.4028, 0.4709], ["N", 0.4014, 0.415, 0.8705], ["B", 0.078, 0.7537, 0.7319], ["N", 0.1684, 0.0392, 0.7132], ["N", 0.2242, 0.2757, 0.4698], ["Al", 0.1313, 0.1128, 0.5825], ["N", 0.3269, 0.7034, 0.4711], ["O", 0.2906, 0.9486, 0.955], ["N", 0.6604, 0.0244, 0.5348], ["O", 0.6456, 0.4657, 0.6031], ["B", 0.0398, 0.8453, 0.866], ["Al", 0.4434, 0.6107, 0.6696], ["N", 0.7744, 0.4243, 0.9624], ["N", 0.1148, 0.5262, 0.8979], ["O", 0.9205, 0.6082, 0.7868], ["N", 0.9295, 0.3828, 0.591], ["N", 0.7865, 0.9488, 0.955], ["N", 0.486, 0.7487, 0.9485], ["N", 0.7559, 0.2538, 0.9087], ["N", 0.5113, 0.4426, 0.6618], ["B", 0.5775, 0.6118, 0.7826], ["O", 0.111, 0.8255, 0.9021], ["O", 0.8881, 0.9035, 0.4318], ["B", 0.1604, 0.7573, 0.6538], ["N", 0.5776, 0.2787, 0.8408], ["B", 0.2641, 0.962, 0.8497], ["N", 0.3809, 0.6212, 0.5427], ["N", 1.0, 0.8495, 0.7523], ["N", 0.5264, 0.5096, 0.7962], ["Al", 0.8717, 0.4285, 0.4946], ["N", 0.9536, 0.0116, 0.6756], ["N", 0.254, 0.4998, 0.4967], ["N", 0.7788, 0.0834, 0.8502], ["N", 0.1928, 0.0591, 0.874], ["N", 0.9862, 0.5479, 0.4782], ["B", 0.6348, 0.4152, 0.6433], ["N", 0.6412, 0.7321, 0.5772], ["B", 0.6851, 0.9187, 0.9252], ["Al", 0.3991, 0.391, 0.7038], ["N", 0.6221, 0.7213, 0.7729], ["N", 0.6028, 0.5064, 0.9126], ["N", 0.7279, 0.3499, 0.6621], ["N", 0.5407, 0.9807, 0.816], ["N", 0.1659, 0.2845, 0.8965], ["Al", 0.4763, 0.0333, 0.8663], ["O", 0.8248, 0.1548, 0.6089], ["N", 0.6441, 0.1288, 0.989], ["Al", 0.6786, 0.0856, 0.5902], ["N", 0.3365, 0.5483, 0.7092], ["Al", 0.4228, 0.037, 0.6131], ["O", 0.7899, 0.4604, 0.8505], ["Al", 0.6972, 0.5752, 0.5699], ["Al", 0.619, 0.1635, 0.9341], ["B", 0.0279, 0.259, 0.908], ["O", 0.6887, 0.2245, 0.4641], ["Al", 0.1072, 0.5563, 0.5204], ["N", 0.3927, 0.8716, 0.4356], ["Al", 0.6481, 0.1221, 0.8147], ["N", 0.5304, 0.7273, 0.8584], ["N", 0.793, 0.8601, 0.8216], ["B", 0.4325, 0.4438, 0.6253], ["N", 0.8488, 0.3929, 0.4397], ["N", 0.3229, 0.6852, 0.8356], ["Al", 0.4425, 0.4205, 0.9268], ["N", 0.7654, 0.7574, 0.4811], ["N", 0.0727, 0.7399, 0.6881], ["O", 0.0435, 0.0839, 0.4585], ["O", 0.3712, 0.5551, 0.6212], ["N", 0.6221, 0.1847, 0.7636]]}, "structure_after_r2scan": {"lattice_angstrom": [[10.88, 0.0, 0.0], [0.0, 10.88, 0.0], [0.0, 0.0, 32.165]], "sites_fractional": [["Si", 0.9869, 0.0049, 0.4203], ["Si", 0.2626, 0.28, 0.4158], ["Si", 0.9618, 0.4974, 0.4261], ["Si", 0.2819, 0.762, 0.4227], ["Si", 0.4641, 0.0042, 0.4279], ["Si", 0.7578, 0.274, 0.4235], ["Si", 0.465, 0.4816, 0.4071], ["Si", 0.7785, 0.7956, 0.4309], ["Si", 0.1111, 0.3905, 0.3818], ["Si", 0.3665, 0.1278, 0.3792], ["Si", 0.1254, 0.8749, 0.3849], ["Si", 0.374, 0.6398, 0.3733], ["Si", 0.6247, 0.3752, 0.3781], ["Si", 0.8706, 0.1372, 0.3798], ["Si", 0.6269, 0.8971, 0.389], ["Si", 0.8662, 0.6431, 0.3838], ["Si", 0.0006, 0.255, 0.338], ["Si", 0.2461, 0.9955, 0.3386], ["Si", 0.0019, 0.7515, 0.3399], ["Si", 0.2464, 0.4992, 0.3372], ["Si", 0.497, 0.248, 0.3372], ["Si", 0.7496, 0.0038, 0.3395], ["Si", 0.514, 0.7653, 0.3391], ["Si", 0.7524, 0.5076, 0.3389], ["Si", 0.125, 0.125, 0.296], ["Si", 0.375, 0.375, 0.296], ["Si", 0.125, 0.625, 0.296], ["Si", 0.375, 0.875, 0.296], ["Si", 0.625, 0.125, 0.296], ["Si", 0.875, 0.375, 0.296], ["Si", 0.625, 0.625, 0.296], ["Si", 0.875, 0.875, 0.296], ["Si", 0.0, 0.0, 0.2537], ["Si", 0.25, 0.25, 0.2537], ["Si", 0.0, 0.5, 0.2537], ["Si", 0.25, 0.75, 0.2537], ["Si", 0.5, 0.0, 0.2537], ["Si", 0.75, 0.25, 0.2537], ["Si", 0.5, 0.5, 0.2537], ["Si", 0.75, 0.75, 0.2537], ["Si", 0.125, 0.375, 0.2114], ["Si", 0.375, 0.125, 0.2114], ["Si", 0.125, 0.875, 0.2114], ["Si", 0.375, 0.625, 0.2114], ["Si", 0.625, 0.375, 0.2114], ["Si", 0.875, 0.125, 0.2114], ["Si", 0.625, 0.875, 0.2114], ["Si", 0.875, 0.625, 0.2114], ["Si", 0.0, 0.25, 0.1691], ["Si", 0.25, 0.0, 0.1691], ["Si", 0.0, 0.75, 0.1691], ["Si", 0.25, 0.5, 0.1691], ["Si", 0.5, 0.25, 0.1691], ["Si", 0.75, 0.0, 0.1691], ["Si", 0.5, 0.75, 0.1691], ["Si", 0.75, 0.5, 0.1691], ["Si", 0.125, 0.125, 0.1268], ["Si", 0.375, 0.375, 0.1268], ["Si", 0.125, 0.625, 0.1268], ["Si", 0.375, 0.875, 0.1268], ["Si", 0.625, 0.125, 0.1268], ["Si", 0.875, 0.375, 0.1268], ["Si", 0.625, 0.625, 0.1268], ["Si", 0.875, 0.875, 0.1268], ["Si", 0.0027, 0.9975, 0.0841], ["Si", 0.2521, 0.25, 0.0825], ["Si", 0.0119, 0.4854, 0.0844], ["Si", 0.2531, 0.7491, 0.0843], ["Si", 0.5011, 0.9916, 0.0826], ["Si", 0.7577, 0.2418, 0.0855], ["Si", 0.4973, 0.4989, 0.0859], ["Si", 0.7536, 0.7467, 0.085], ["Si", 0.1297, 0.3648, 0.0343], ["Si", 0.3765, 0.1231, 0.0404], ["Si", 0.1247, 0.8693, 0.0412], ["Si", 0.3778, 0.6251, 0.0418], ["Si", 0.6217, 0.3641, 0.0488], ["Si", 0.8827, 0.1202, 0.04], ["Si", 0.627, 0.8599, 0.0401], ["Si", 0.8853, 0.6143, 0.0472], ["Si", 0.0219, 0.2107, 0.9908], ["Si", 0.2285, 0.0147, 0.0002], ["Si", 0.0069, 0.7248, 0.0012], ["Si", 0.2395, 0.5245, 0.9971], ["Si", 0.5258, 0.2309, 0.0007], ["Si", 0.7361, 0.0101, 0.002], ["Si", 0.5323, 0.7016, 0.9961], ["Si", 0.7476, 0.4921, 0.0115], ["Al", 0.9062, 0.7633, 0.7976], ["Al", 0.6668, 0.3794, 0.8756], ["N", 0.9438, 0.3199, 0.6882], ["Al", 0.8661, 0.8739, 0.7047], ["Al", 0.885, 0.0062, 0.6224], ["Al", 0.4961, 0.9671, 0.5248], ["B", 0.2126, 0.5609, 0.724], ["Al", 0.3111, 0.1008, 0.6994], ["O", 0.435, 0.86, 0.7352], ["Al", 0.2686, 0.2542, 0.6251], ["B", 0.4933, 0.1887, 0.7513], ["Al", 0.6911, 0.7872, 0.6318], ["B", 0.4426, 0.2905, 0.8582], ["O", 0.3117, 0.2542, 0.6789], ["O", 0.3219, 0.4825, 0.9584], ["O", 0.2796, 0.7686, 0.6578], ["B", 0.8224, 0.8143, 0.9426], ["N", 0.5103, 0.8146, 0.5049], ["Al", 0.4246, 0.5516, 0.8405], ["O", 0.452, 0.3113, 0.7459], ["N", 0.5415, 0.7474, 0.6701], ["N", 0.048, 0.1321, 0.7919], ["Al", 0.4781, 0.7468, 0.5569], ["Al", 0.5911, 0.68, 0.9085], ["Al", 0.1424, 0.9796, 0.9255], ["N", 0.0663, 0.7531, 0.6194], ["B", 0.2444, 0.181, 0.88], ["N", 0.1554, 0.6614, 0.7557], ["B", 0.0249, 0.2545, 0.7906], ["Al", 0.5947, 0.1574, 0.5011], ["N", 0.9489, 0.2019, 0.8761], ["O", 0.7271, 0.9463, 0.6184], ["Al", 0.0319, 0.0893, 0.8475], ["B", 0.8246, 0.3166, 0.9412], ["O", 0.8618, 0.8037, 0.5508], ["B", 0.3941, 0.763, 0.8554], ["Al", 0.6212, 0.8153, 0.8206], ["Al", 0.0642, 0.6579, 0.925], ["B", 0.8212, 0.1725, 0.8781], ["O", 0.4011, 0.0007, 0.6667], ["N", 0.956, 0.2817, 0.9473], ["N", 0.4728, 0.2403, 0.5324], ["B", 0.0356, 0.3906, 0.7007], ["N", 0.1126, 0.2637, 0.6077], ["N", 0.3719, 0.177, 0.8675], ["N", 0.5285, 0.1565, 0.6039], ["Al", 0.8944, 0.6818, 0.5076], ["N", 0.3515, 0.8898, 0.8724], ["B", 0.472, 0.2468, 0.5766], ["B", 0.4208, 0.7965, 0.4735], ["Al", 0.3376, 0.1807, 0.5036], ["B", 0.8322, 0.9567, 0.8442], ["O", 0.0152, 0.9866, 0.5849], ["N", 0.1124, 0.0876, 0.9714], ["B", 0.1547, 0.4112, 0.8957], ["Al", 0.5934, 0.3506, 0.7831], ["N", 0.1333, 0.4751, 0.5714], ["N", 0.3655, 0.3955, 0.4352], ["N", 0.2359, 0.9258, 0.8036], ["Al", 0.3012, 0.4922, 0.5693], ["B", 0.6632, 0.499, 0.9507], ["Al", 0.7859, 0.3486, 0.7126], ["O", 0.718, 0.8987, 0.7199], ["O", 0.27, 0.0941, 0.6095], ["Al", 0.1044, 0.9895, 0.7665], ["Al", 0.7103, 0.839, 0.5279], ["O", 0.0557, 0.7104, 0.5292], ["N", 0.5644, 0.9914, 0.9147], ["B", 0.9285, 0.3185, 0.5556], ["O", 0.1268, 0.6339, 0.9792], ["O", 0.1895, 0.1291, 0.5304], ["N", 0.6407, 0.5849, 0.9855], ["B", 0.0688, 0.38, 0.5913], ["Al", 0.841, 0.4532, 0.8014], ["Al", 0.1966, 0.7457, 0.8062], ["Al", 0.0133, 0.8139, 0.5702], ["N", 0.9318, 0.7429, 0.9539], ["B", 0.0579, 0.0248, 0.6905], ["N", 0.7213, 0.7884, 0.9139], ["Al", 0.0816, 0.1956, 0.4929], ["N", 0.4937, 0.2733, 0.9505], ["Al", 0.8611, 0.2933, 0.6356], ["Al", 0.4012, 0.8464, 0.6813], ["Al", 0.0464, 0.5216, 0.7694], ["N", 0.455, 0.0714, 0.4779], ["N", 0.1131, 0.4703, 0.7188], ["B", 0.9739, 0.7433, 0.653], ["N", 0.3858, 0.3474, 0.5951], ["O", 0.434, 0.9117, 0.5753], ["N", 0.9493, 0.2834, 0.5167], ["O", 0.7959, 0.5338, 0.5291], ["B", 0.3281, 0.6084, 0.5028], ["Al", 0.4046, 0.9587, 0.778], ["N", 0.0005, 0.3746, 0.7926], ["N", 0.9578, 0.9457, 0.8618], ["Al", 0.4211, 0.8858, 0.9304], ["O", 0.3944, 0.1006, 0.7474], ["N", 0.8465, 0.7624, 0.6585], ["Al", 0.5969, 0.8002, 0.7249], ["O", 0.0446, 0.7558, 0.8332], ["N", 0.7397, 0.4057, 0.7607], ["B", 0.2808, 0.4015, 0.4709], ["N", 0.3942, 0.4095, 0.8706], ["B", 0.0713, 0.7468, 0.7315], ["N", 0.1625, 0.0321, 0.7127], ["N", 0.2227, 0.2741, 0.4699], ["Al", 0.1286, 0.1103, 0.5818], ["N", 0.3274, 0.6999, 0.4714], ["O", 0.2844, 0.9442, 0.9553], ["N", 0.6572, 0.0201, 0.5347], ["O", 0.6405, 0.4573, 0.6018], ["B", 0.0308, 0.8404, 0.8657], ["Al", 0.4342, 0.6078, 0.6684], ["N", 0.7675, 0.4187, 0.9629], ["N", 0.107, 0.5206, 0.8984], ["O", 0.9131, 0.6013, 0.7859], ["N", 0.9253, 0.3804, 0.5913], ["N", 0.7788, 0.943, 0.9552], ["N", 0.4798, 0.7432, 0.9485], ["N", 0.7479, 0.2483, 0.9086], ["N", 0.5064, 0.4386, 0.6611], ["B", 0.5691, 0.6037, 0.7814], ["O", 0.103, 0.8213, 0.9018], ["O", 0.8873, 0.9015, 0.434], ["B", 0.1544, 0.75, 0.6534], ["N", 0.5692, 0.2721, 0.8409], ["B", 0.2557, 0.9566, 0.8497], ["N", 0.38, 0.619, 0.5433], ["N", 0.992, 0.8423, 0.7518], ["N", 0.5167, 0.5026, 0.7957], ["Al", 0.8705, 0.4259, 0.4941], ["N", 0.9469, 0.0059, 0.6753], ["N", 0.2542, 0.4956, 0.4984], ["N", 0.7705, 0.0777, 0.8501], ["N", 0.1847, 0.0541, 0.8739], ["N", 0.9855, 0.5461, 0.4782], ["B", 0.629, 0.4094, 0.6426], ["N", 0.6393, 0.7262, 0.5772], ["B", 0.6779, 0.9124, 0.9253], ["Al", 0.3944, 0.3859, 0.7029], ["N", 0.6143, 0.7138, 0.7724], ["N", 0.5951, 0.5008, 0.9129], ["N", 0.7209, 0.3434, 0.6617], ["N", 0.5318, 0.9725, 0.8161], ["N", 0.1579, 0.279, 0.8966], ["Al", 0.4681, 0.0273, 0.8663], ["O", 0.8196, 0.1515, 0.6084], ["N", 0.6391, 0.1257, 0.9894], ["Al", 0.6744, 0.0802, 0.5897], ["N", 0.3314, 0.5429, 0.7089], ["Al", 0.4185, 0.0323, 0.6126], ["O", 0.7808, 0.4537, 0.8497], ["Al", 0.6927, 0.5683, 0.5689], ["Al", 0.6114, 0.1578, 0.9341], ["B", 0.0193, 0.2548, 0.9078], ["O", 0.6907, 0.2226, 0.4652], ["Al", 0.1046, 0.5537, 0.5208], ["N", 0.3908, 0.8692, 0.4364], ["Al", 0.6396, 0.1142, 0.8145], ["N", 0.5207, 0.7195, 0.8582], ["N", 0.7847, 0.853, 0.8219], ["B", 0.4284, 0.4398, 0.6243], ["N", 0.8507, 0.3899, 0.4393], ["N", 0.3115, 0.6786, 0.8371], ["Al", 0.4351, 0.4152, 0.9268], ["N", 0.7631, 0.7518, 0.4805], ["N", 0.0678, 0.7319, 0.6879], ["O", 0.0422, 0.0797, 0.4594], ["O", 0.364, 0.5491, 0.6208], ["N", 0.612, 0.178, 0.7641]]}, "definitions": "The barrier for holes is the channel's valence edge less the insulator's, and that for electrons is the insulator's conduction edge less the channel's. By our own rule, the glass's valence edge passes over one filled level for every 20 anions, which in oxides usually puts it 0.2 to 0.7 eV under the highest, and with nitrogen can put it further. Its conduction edge passes over up to as many empty levels that are spread over fewer than ten atoms.", "run_times": ["r²SCAN and HSE06 on the channel's crystal in our DFT code (8 atoms): 26 s on 16 vCPUs (Intel Xeon).", "melt, quench and vibrations of the glass with PET-MAD, 6 runs (137 atoms): 3,500 to 3,659 s each on 4 vCPUs (AMD EPYC).", "r²SCAN relaxation of the glass in our DFT code, 6 runs (137 atoms): 143 to 413 s each on 16 vCPUs (AMD EPYC, Intel Xeon).", "levels of the glass in our DFT code, once with HSE06 and twice with dielectric-dependent PBE0, 6 runs (137 atoms): 150 to 351 s each on 16 vCPUs (AMD EPYC, Intel Xeon).", "melt and quench of the insulator on the channel with PET-MAD, 10 runs (258 atoms): 602 to 1,133 s each on 16 vCPUs (AMD EPYC, Intel Xeon).", "r²SCAN relaxation of the stack in our DFT code, 10 runs (258 atoms): 82 to 277 s each on 16 vCPUs (AMD EPYC, Intel Xeon)."]}